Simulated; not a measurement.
{"formula": "C10H8N2O3S", "space_group": "P-1", "property": "band gap", "method": {"name": "HSE06, without phonons or spin–orbit coupling, but for the values that name the coupling", "program": "dft", "known_error": ""}, "notes": ["Coordinates of k are in the reciprocal axes of the conventional cell."], "structure": {"cell": {"a": 6.081, "b": 6.791, "c": 11.423, "alpha": 100.63, "beta": 99.64, "gamma": 96.6}, "sites": [["C", "2i", 0.0046, 0.2418, 0.0278], ["C", "2i", 0.1375, 0.7577, 0.8886], ["C", "2i", 0.2355, 0.81, 0.4441], ["C", "2i", 0.2855, 0.7499, 0.1257], ["C", "2i", 0.3516, 0.749, 0.2553], ["C", "2i", 0.3654, 0.7522, 0.9277], ["C", "2i", 0.4152, 0.3104, 0.5677], ["C", "2i", 0.4416, 0.7487, 0.0488], ["C", "2i", 0.427, 0.7503, 0.5011], ["C", "2i", 0.4531, 0.312, 0.6911], ["H", "2i", 0.0643, 0.8641, 0.2865], ["H", "2i", 0.1065, 0.8612, 0.4916], ["H", "2i", 0.1822, 0.2373, 0.0577], ["H", "2i", 0.2639, 0.3606, 0.5259], ["H", "2i", 0.3328, 0.3638, 0.745], ["H", "2i", 0.381, 0.2485, 0.9152], ["H", "2i", 0.48, 0.7535, 0.8642], ["H", "2i", 0.4522, 0.7525, 0.5972], ["O", "2i", 0.0797, 0.5853, 0.6623], ["O", "2i", 0.1346, 0.9533, 0.7135], ["O", "2i", 0.2184, 0.2372, 0.2673], ["N", "2i", 0.0654, 0.7538, 0.0878], ["N", "2i", 0.2045, 0.8092, 0.3256], ["S", "2i", 0.0222, 0.7636, 0.7357]], "relaxed_in": "r²SCAN+rVV10", "starting_structure": "a measured one from the Crystallography Open Database"}, "values": {"band_gap_eV": 3.76, "gap_type": "indirect", "valence_top_at": "zone-boundary point k = (0, 0, 0.5)", "conduction_bottom_at": "zone-boundary point k = (0.5, −0.5, 0)", "least_direct_gap_eV": 3.79, "least_direct_gap_at": "zone-boundary point k = (0.5, −0.5, 0)", "band_gap_with_spin_orbit_eV": 3.76}, "ground_state": {"method": "r²SCAN+rVV10", "program": "dft", "energy_above_hull_meV_per_atom": 236, "band_gap_eV": 2.87, "magnetic_order": "none"}, "notes_on_the_results": {"notes": ["Spin–orbit coupling doesn't change the gap in r²SCAN on this structure, and so is taken not to change HSE06's.", "The remaining notes are on the crystal's structure and ground state.", "Its volume ends 6% smaller than in the measured structure from which it began. The calculation leaves out thermal and zero-point expansion."]}, "run_times": {"this_property": ["HSE06 single point with band energies (48 atoms, 24 k-points, bands at 6 k-points): 22 s on 32 vCPUs (AMD EPYC).", "r²SCAN single point, 2 runs (48 atoms): 9 s (24 k-points) and 19 s (90 k-points) on 16 vCPUs (Intel Xeon).", "r²SCAN single point with band energies, 3 runs (48 atoms, 24 k-points): from 6 s (bands at 15 k-points) to 19 s (bands at 109 k-points) on 16 vCPUs (AMD EPYC), summing to 39 s.", "r²SCAN+SOC single point with band energies (48 atoms, 24 k-points, with a search for the band edges over many further k-points): 23 s on 16 vCPUs (AMD EPYC).", "Together these used 36 vCPU-minutes.", "Of these, the runs added for a study of the band edges with spin–orbit coupling (methods run: r²SCAN, r²SCAN+SOC) used 24 vCPU-minutes.", "A calculation may also rest on runs that weren't added for it."]}}